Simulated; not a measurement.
{"what": "Modifying a surface, as before an etch: added F, on bare NiSi(010), in the setting Pnma, whose b is the shortest axis", "coverage": "4 F atoms in the cell, which is 3.5 per nm², or 1 for each (1×1) cell of the unreconstructed face", "series": "The coverage changes, through 1, 4, 8, 12, 16, 24 and 32 in the cell.", "method": "Plane-wave PAW DFT in our DFT code, with a smooth cutoff centred on 570 eV, a shifted 3×3 mesh, a dipole correction, and Gaussian smearing of 0.2 eV, extrapolated to zero. Slabs and gases were relaxed in r²SCAN+rVV10. RPBE and rev-vdW-DF2 are single points on the r²SCAN+rVV10 structures and lattice, and of those only rev-vdW-DF2 has dispersion. The cell keeps the untreated lattice, so a modified layer can be strained. Energies have no zero-point, thermal or spin–orbit terms, and none is a barrier. Each slab's energy had a search for lower electronic states, spin-polarised ones included. Each gas is the lowest of a few shapes, in each functional's own lowest spin, which needn't be the measured ground state.", "starting_surface": "Ni₄₀Si₄₀, over 112.9 Å². The slab was cut from the bulk crystal, with 5 atomic layers. The lowest 2 are held at the bulk's places. This five-layer slab takes a (1×2) distortion of up to 0.5 Å, which is calculated and not a measured one, and an adsorbate can change it.", "search": "Basin hopping with short anneals, on the learned potentials PET-MAD-XS and PET-MAD-S (1.6), which have no spin, tried 5,918 structures, with the added atoms on the surface, in its bonds and beneath it. The lowest structures with other added elements were also tried here, first on a learned potential. The surface's own atoms could move, but none was added or lost. A structure didn't count if a molecule had come off, if two like added atoms had bonded, if one lay among the held atoms, or if it stood over 6 Å above the starting top. DFT calculated 16 of them and relaxed 2, with PET-MAD-S choosing the optimiser's steps. DFT ranked them without spin, apart from the few that had a search for lower states. The lowest in this cell needn't be the real surface's form, nor one that it can reach.", "known_errors": "This surface's values haven't been checked against measurements. On elemental metals, r²SCAN+rVV10 overbound 14 measured adatoms by a mean 12% of their bonds (0.41 eV), and RPBE erred by 5%. Against nine measured enthalpies of reactions among main-group gases, the bare electronic energies were off by a mean 2% (0.16 eV) in r²SCAN+rVV10, 8% in RPBE, 5% in rev-vdW-DF2 and 2% in HSE06. Against four of tungsten's fluorides, which also lack spin–orbit coupling, r²SCAN+rVV10 overbound by a mean 7% (0.9 eV). Removal energies haven't been checked against measurements, and aren't etch rates. They can jump by several eV between coverages, with how well the hole heals. Of about 1,600 whose remaining atoms another calculation also reached, a fifth were over 10% lower with the rest in its lowest known form. RPBE's removal energies can be far below the others'. In one test each on Si, TiN and HfO₂, relaxing the slabs in RPBE at its own volume raised them by 1, 5 and 19% (up to 0.65 eV), which closed under a fifth of that difference. A second search, twice as hard and from another seed, ended over 0.05 eV a cell above or below the first in 3 of 78 plain overlayers, and in 33 of 76 rebuilt layers. Those 33 differed by a median 3% of the mean reaction energy (0.04 eV), and four by over 10%. On the same structures and one k-point, VASP differed from our DFT code by a mean 0.7% in both 173 reaction energies (0.01 eV) and 100 removal energies (0.03 eV).", "lowest_structure_in_r²SCAN+rVV10": "The added atoms lie on the surface, and break none of its back bonds.", "reaction_energies_eV (negative is downhill)": [{"reaction": "1/2 F₂(g) → F(surface)", "mean_from_the_starting_surface": {"r²SCAN+rVV10": -4.66, "RPBE": -4.12, "rev-vdW-DF2": -4.36}, "methods_on_its_sign": "they agree", "mean_from_1_to_4_in_the_cell": {"r²SCAN+rVV10": -4.65, "RPBE": -4.1, "rev-vdW-DF2": -4.35}}, {"reaction": "F(g) → F(surface)", "mean_from_the_starting_surface": {"r²SCAN+rVV10": -5.53, "RPBE": -5.09, "rev-vdW-DF2": -5.54}, "methods_on_its_sign": "they agree"}, {"reaction": "HF(g) → F(surface) + 1/2 H₂(g)", "mean_from_the_starting_surface": {"r²SCAN+rVV10": -1.85, "RPBE": -1.42, "rev-vdW-DF2": -1.65}, "methods_on_its_sign": "they agree"}], "taking_off_an_atom": {"about": "The energy to take one atom of the surface into the gas, alone or with ligands from within 5 Å. PET-MAD-S ranked up to 12 unlike atoms that have enough within that reach, mostly with only their own and the nearest others, and DFT relaxed what the easiest of those left behind. That had no further search, so each value is an upper bound on its reaction's energy in this cell. A lone atom was taken from a modified site. Bonds and moves are net changes, since a like atom can drop into the hole. Only these products were tried.", "from_this_surface": [{"leaves_as": "NiF₂(g)", "its_unpaired_electrons_in_r²SCAN+rVV10": 2, "energy_eV": {"r²SCAN+rVV10": 6.83, "RPBE": 5.88, "rev-vdW-DF2": 6.82}, "methods_on_the_sign": "they agree", "bonds_cut": {"Ni–Si": 4, "Si–F": 2}, "its_ligands": "It had none of its 2 ligands, and took 2 from other atoms.", "atoms_tried": 2, "largest_move_of_the_rest_Å": 0.47}], "from_the_starting_surface": [{"leaves_as": "Ni(g)", "its_unpaired_electrons_in_r²SCAN+rVV10": 2, "energy_eV": {"r²SCAN+rVV10": 5.79, "RPBE": 5.2, "rev-vdW-DF2": 5.89}, "methods_on_the_sign": "they agree", "bonds_cut": {"Ni–Si": 4}, "atoms_tried": 3, "largest_move_of_the_rest_Å": 0.39, "with_the_rest_in_its_lowest_known_form": {"about": "Another calculation reached a lower structure of the remaining atoms, by taking NiO off the surface with added O (1 in the cell). Getting there from this one may take several hops, which weren't calculated.", "energy_eV": {"r²SCAN+rVV10": 5.63, "RPBE": 5.11, "rev-vdW-DF2": 5.75}}}]}, "the_modified_layer": {"about": "All in r²SCAN+rVV10, as means over each group. For the surface's own atoms, two numbers are the values before and after the modification. Bonds are judged by distance. A back bond joins two of the starting surface's atoms, other than H and terminal groups, and counts as broken once it's 25% longer or another atom has gone into it. ICOHP (more negative for a stronger covalent bond, and not a bond energy) and the bond order ICOBI come from our DFT code's own, still provisional projection, and compare only between bonds of the same elements. Bader's charges are left out where their basins are in doubt. Löwdin's depend on the projection, and show only trends.", "added_atoms": [{"atoms": "4 F, bonded to 1 Si", "height_over_those_Å": 1.47, "Bader_charge_e": -0.87, "Löwdin_charge_e": -0.45, "F–Si": {"length_Å": 1.599, "ICOHP_eV": -7.98, "ICOBI": 0.63}}], "lowest_and_highest_added_atom_over_the_starting_top_Å": [1.58, 1.58], "mean_distance_to_the_nearest_like_added_atom_Å": {"F": 3.0}, "the_surface's_atoms": [{"atoms": "4 Si, bonded to 1 F of the added atoms", "rise_Å": 0.12, "Bader_charge_e": [0.28, 1.08], "change_of_Löwdin_charge_e": 0.63, "back_bonds_an_atom": {"before": 5.0, "kept": 5.0}, "kept_back_bonds": {"to": "Ni, Si", "length_Å": [2.349, 2.4], "ICOHP_eV": [-2.53, -2.45], "ICOBI": [0.413, 0.37]}}], "broken_back_bonds_in_the_cell": 0}, "levels_eV": {"work_function_before_and_after": {"r²SCAN+rVV10": [4.78, 5.54], "RPBE": [4.55, 5.29], "rev-vdW-DF2": [4.87, 5.63]}, "its_change": {"r²SCAN+rVV10": 0.76, "RPBE": 0.75, "rev-vdW-DF2": 0.76}}, "other_structures": {"others_that_r²SCAN+rVV10_relaxed_to_within_0.01_to_0.2_eV_a_cell": 0}, "structure": {"about": "Relaxed in r²SCAN+rVV10, in Cartesian Å, and without its 32 deepest atoms.", "cell": [[10.179, 0.0, 0.0], [0.0, 11.095, 0.0], [0.0, 0.0, 26.0]], "added": ["F 4.46 0.59 10.20", "F 7.01 2.18 10.20", "F 9.55 0.59 10.20", "F 1.92 2.18 10.20"], "others": ["Si 6.68 2.73 8.73", "Si 1.59 2.73 8.73", "Si 4.14 0.05 8.73", "Si 9.23 0.05 8.73", "Ni 4.98 4.22 8.56", "Ni 10.07 4.22 8.56", "Ni 2.44 9.65 8.56", "Ni 7.53 9.65 8.56", "Si 9.35 6.45 8.51", "Si 1.72 7.42 8.51", "Si 4.26 6.45 8.51", "Si 6.81 7.42 8.51", "Ni 2.47 4.97 8.43", "Ni 7.56 4.97 8.43", "Ni 5.01 8.90 8.43", "Ni 10.10 8.90 8.43", "Ni 2.58 1.09 7.24", "Ni 7.67 1.09 7.24", "Ni 5.12 1.69 7.24", "Ni 0.03 1.69 7.24", "Si 3.48 3.27 7.21", "Si 8.56 3.27 7.21", "Si 0.93 10.60 7.20", "Si 6.02 10.60 7.20", "Si 0.87 5.17 6.87", "Si 5.96 5.17 6.87", "Si 3.41 8.70 6.87", "Si 8.50 8.70 6.87", "Ni 0.03 7.25 6.52", "Ni 5.12 7.25 6.52", "Ni 2.57 6.62 6.52", "Ni 7.66 6.62 6.52", "Si 1.63 2.18 5.43", "Si 6.72 2.18 5.43", "Si 4.17 0.59 5.43", "Si 9.26 0.59 5.43", "Ni 10.10 9.50 5.38", "Ni 5.01 9.50 5.38", "Ni 2.46 4.37 5.38", "Ni 7.55 4.37 5.38", "Ni 2.48 10.17 5.37", "Ni 5.03 3.70 5.37", "Ni 10.12 3.70 5.37", "Ni 7.57 10.17 5.37", "Si 1.63 8.07 5.16", "Si 6.72 8.07 5.16", "Si 4.17 5.80 5.16", "Si 9.26 5.80 5.16"]}, "second_search": {"method": "A random sample of series was searched again, twice as hard and from another seed, with the same DFT. The rest of this record is the first search's.", "lowest_structure_in_r²SCAN+rVV10": "The added atoms lie on the surface, and break none of its back bonds.", "mean_energy_of 1/2 F₂(g) → F(surface), eV": {"r²SCAN+rVV10": -4.66, "RPBE": -4.12, "rev-vdW-DF2": -4.36}, "change_of_the_work_function_eV": {"r²SCAN+rVV10": 0.76, "RPBE": 0.75, "rev-vdW-DF2": 0.76}}, "run_times": ["r²SCAN+rVV10 relaxation of the starting surface in our DFT code, with other functionals' single points (80 atoms): 3,146 s on 16 vCPUs (Intel Xeon).", "r²SCAN+rVV10 relaxations of a gas in our DFT code, with other functionals' single points, 6 runs (1 to 3 atoms): 29 to 2,319 s each on 8 vCPUs (AMD EPYC, Intel Xeon).", "r²SCAN+rVV10 relaxations with the treatment undone, in our DFT code (80 atoms): 581 s on 32 vCPUs (Intel Xeon).", "r²SCAN+rVV10 relaxations of the surfaces that products leave behind, in our DFT code, with other functionals' single points, 2 runs (79 to 81 atoms): 815 to 5,898 s each on 32 vCPUs (Intel Xeon).", "basin hopping on the learned potentials PET-MAD-XS and PET-MAD-S (1.6), 4 runs (84 atoms): 758 to 1,689 s each on 16 vCPUs (AMD EPYC, Intel Xeon).", "r²SCAN+rVV10 relaxations of a coverage's candidates in our DFT code, with other functionals' single points, 2 runs (84 atoms): 3,606 to 3,908 s each on 32 vCPUs (Intel Xeon).", "relaxations with a learned potential, and not DFT (84 atoms): 1 s on one shared H100."]}